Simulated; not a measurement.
{"series": "A free film of a compound in the phase cubic P-43m (the rhombohedral R3m phase before any strain) with (111) faces, 8 layers of cations thick, at its crystal's own lattice, bare", "what_changes": "the compound", "about": "These values are gathered from the members' own records, and the series may have further members that aren't given here. A pair of members is compared in the methods that have both. The methods disagree on it if two put it in opposite orders, each by more than any stated margin, and it's otherwise too close to tell if one is within that margin. Signs are counted likewise. A percentage is null where the mean size is within the margin. Agreement between methods doesn't show that they're right.", "quantities": [{"quantity": "the mean surface energy of its two faces, in J/m²", "methods_and_checks": ["Single points, in VASP unless another code is named, on r²SCAN+rVV10 structures that the learned potential PET-MAD searched, at 0 K with static nuclei. One-shot HSE06 is HSE06's energy and levels on r²SCAN+rVV10's orbitals, without self-consistency. r²SCAN+rVV10's bare surface energies, as means over Wulff shapes, against 17 measured on oxides, nearly all by calorimetry on powders: 28% off on average (our mark is 25%), and 7 are too large in size; the changes between them are 79% off (mark 50%), and 37 of 49 go the right way. This missed our marks. The measurements disagree too: monoclinic ZrO2 has 3.45 J/m² by its heat of solution (Radha et al., 2009), and 1.93 by that of adsorbing water (Drazin and Castro, 2015). r²SCAN+rVV10's shifts of the outer atoms, against 18 from diffraction on TiO2, Al2O3, MgO and ZnO: 64% off on average (our mark is 40%), and 12 are too large in size; 16 of 18 have the right sign. This missed our marks. A search with twice the effort, from another seed, found a lower form, by over 0.02 J/m², in 0 of 40 bare films that keep their phase. The largest gain was 0.00 J/m², or 0% of their mean surface energy. The records give the forms so found, but a film with no such start may have missed as much."], "members": [{"member": "HfO2", "note": "It keeps its phase only while its symmetry is held. Its cut leaves two unlike faces.", "r²SCAN+rVV10": 1.483, "r²SCAN": 1.234, "PBEsol": 1.174, "LDA": 1.417, "one-shot HSE06": 1.12}, {"member": "ZrO2", "note": "It keeps its phase only while its symmetry is held. Its cut leaves two unlike faces.", "r²SCAN+rVV10": 1.392, "r²SCAN": 1.162, "PBEsol": 1.132, "LDA": 1.366, "one-shot HSE06": 1.079}], "agreement": {"margin": 0.02, "all methods": {"on_each_member's_sign": {"agree": 2, "disagree": 0}, "on_each_pair's_order": {"agree": 1, "disagree": 0}}, "r²SCAN against r²SCAN+rVV10": {"on_each_member's_sign": {"agree": 2, "disagree": 0}, "on_each_pair's_order": {"agree": 1, "disagree": 0}, "mean_difference": -0.24, "mean_absolute_difference_as_percent_of_the_mean_size": 16.7, "mean_absolute_difference_in_changes_between_members_as_percent_of_their_mean_size": 20.9}, "PBEsol against r²SCAN+rVV10": {"on_each_member's_sign": {"agree": 2, "disagree": 0}, "on_each_pair's_order": {"agree": 1, "disagree": 0}, "mean_difference": -0.285, "mean_absolute_difference_as_percent_of_the_mean_size": 19.8, "mean_absolute_difference_in_changes_between_members_as_percent_of_their_mean_size": 53.8}, "LDA against r²SCAN+rVV10": {"on_each_member's_sign": {"agree": 2, "disagree": 0}, "on_each_pair's_order": {"agree": 1, "disagree": 0}, "mean_difference": -0.046, "mean_absolute_difference_as_percent_of_the_mean_size": 3.2, "mean_absolute_difference_in_changes_between_members_as_percent_of_their_mean_size": 44.0}, "one-shot HSE06 against r²SCAN+rVV10": {"on_each_member's_sign": {"agree": 2, "disagree": 0}, "on_each_pair's_order": {"agree": 1, "disagree": 0}, "mean_difference": -0.338, "mean_absolute_difference_as_percent_of_the_mean_size": 23.5, "mean_absolute_difference_in_changes_between_members_as_percent_of_their_mean_size": 54.9}}}, {"quantity": "the film's energy over the compound's usual crystal, in meV per cation", "methods_and_checks": ["Single points, in VASP unless another code is named, on r²SCAN+rVV10 structures that the learned potential PET-MAD searched, at 0 K with static nuclei. One-shot HSE06 is HSE06's energy and levels on r²SCAN+rVV10's orbitals, without self-consistency. r²SCAN+rVV10's bare surface energies, as means over Wulff shapes, against 17 measured on oxides, nearly all by calorimetry on powders: 28% off on average (our mark is 25%), and 7 are too large in size; the changes between them are 79% off (mark 50%), and 37 of 49 go the right way. This missed our marks. The measurements disagree too: monoclinic ZrO2 has 3.45 J/m² by its heat of solution (Radha et al., 2009), and 1.93 by that of adsorbing water (Drazin and Castro, 2015). r²SCAN+rVV10's shifts of the outer atoms, against 18 from diffraction on TiO2, Al2O3, MgO and ZnO: 64% off on average (our mark is 40%), and 12 are too large in size; 16 of 18 have the right sign. This missed our marks. A search with twice the effort, from another seed, found a lower form, by over 0.02 J/m², in 0 of 40 bare films that keep their phase. The largest gain was 0.00 J/m², or 0% of their mean surface energy. The records give the forms so found, but a film with no such start may have missed as much."], "members": [{"member": "HfO2", "note": "It keeps its phase only while its symmetry is held. Its cut leaves two unlike faces.", "r²SCAN+rVV10": 409.0, "r²SCAN": 390.2, "PBEsol": 359.2, "LDA": 373.2, "one-shot HSE06": 378.8}, {"member": "ZrO2", "note": "It keeps its phase only while its symmetry is held. Its cut leaves two unlike faces.", "r²SCAN+rVV10": 333.5, "r²SCAN": 316.7, "PBEsol": 299.4, "LDA": 305.5, "one-shot HSE06": 316.4}], "agreement": {"margin": 3.0, "all methods": {"on_each_member's_sign": {"agree": 2, "disagree": 0}, "on_each_pair's_order": {"agree": 1, "disagree": 0}}, "r²SCAN against r²SCAN+rVV10": {"on_each_member's_sign": {"agree": 2, "disagree": 0}, "on_each_pair's_order": {"agree": 1, "disagree": 0}, "mean_difference": -17.8, "mean_absolute_difference_as_percent_of_the_mean_size": 4.8, "mean_absolute_difference_in_changes_between_members_as_percent_of_their_mean_size": 2.6}, "PBEsol against r²SCAN+rVV10": {"on_each_member's_sign": {"agree": 2, "disagree": 0}, "on_each_pair's_order": {"agree": 1, "disagree": 0}, "mean_difference": -42.0, "mean_absolute_difference_as_percent_of_the_mean_size": 11.3, "mean_absolute_difference_in_changes_between_members_as_percent_of_their_mean_size": 20.8}, "LDA against r²SCAN+rVV10": {"on_each_member's_sign": {"agree": 2, "disagree": 0}, "on_each_pair's_order": {"agree": 1, "disagree": 0}, "mean_difference": -31.9, "mean_absolute_difference_as_percent_of_the_mean_size": 8.6, "mean_absolute_difference_in_changes_between_members_as_percent_of_their_mean_size": 10.3}, "one-shot HSE06 against r²SCAN+rVV10": {"on_each_member's_sign": {"agree": 2, "disagree": 0}, "on_each_pair's_order": {"agree": 1, "disagree": 0}, "mean_difference": -23.7, "mean_absolute_difference_as_percent_of_the_mean_size": 6.4, "mean_absolute_difference_in_changes_between_members_as_percent_of_their_mean_size": 17.4}}}, {"quantity": "the film's gap, in eV", "methods_and_checks": ["Single points, in VASP unless another code is named, on r²SCAN+rVV10 structures that the learned potential PET-MAD searched, at 0 K with static nuclei. One-shot HSE06 is HSE06's energy and levels on r²SCAN+rVV10's orbitals, without self-consistency. The crystals' ionisation energies in HSE06, one-shot or self-consistent, against 9 from photoemission on oxides and GaN: 7% off on average (our mark is 10%), and 3 are too large in size; the changes between them are 71% off (mark 50%), and 24 of 27 go the right way. This missed our marks. A search with twice the effort, from another seed, found a lower form, by over 0.02 J/m², in 0 of 40 bare films that keep their phase. The largest gain was 0.00 J/m², or 0% of their mean surface energy. The records give the forms so found, but a film with no such start may have missed as much. One-shot gaps are wider than self-consistent ones by 10% in TiO2, 32% in CeO2, and within 5% of them in our other compounds that had both."], "members": [{"member": "HfO2", "note": "It keeps its phase only while its symmetry is held. Its cut leaves two unlike faces.", "r²SCAN+rVV10": 4.34, "one-shot HSE06": 5.59}, {"member": "ZrO2", "note": "It keeps its phase only while its symmetry is held. Its cut leaves two unlike faces.", "r²SCAN+rVV10": 4.07, "one-shot HSE06": 5.32}], "agreement": {"margin": 0.05, "one-shot HSE06 against r²SCAN+rVV10": {"on_each_member's_sign": {"agree": 2, "disagree": 0}, "on_each_pair's_order": {"agree": 1, "disagree": 0}, "mean_difference": 1.25, "mean_absolute_difference_as_percent_of_the_mean_size": 29.7, "mean_absolute_difference_in_changes_between_members_as_percent_of_their_mean_size": 0.0}}}, {"quantity": "the crystal's ionisation energy through the film's faces, as their mean, in eV", "methods_and_checks": ["Single points, in VASP unless another code is named, on r²SCAN+rVV10 structures that the learned potential PET-MAD searched, at 0 K with static nuclei. One-shot HSE06 is HSE06's energy and levels on r²SCAN+rVV10's orbitals, without self-consistency. The crystals' ionisation energies in HSE06, one-shot or self-consistent, against 9 from photoemission on oxides and GaN: 7% off on average (our mark is 10%), and 3 are too large in size; the changes between them are 71% off (mark 50%), and 24 of 27 go the right way. This missed our marks. A search with twice the effort, from another seed, found a lower form, by over 0.02 J/m², in 0 of 40 bare films that keep their phase. The largest gain was 0.00 J/m², or 0% of their mean surface energy. The records give the forms so found, but a film with no such start may have missed as much. One-shot gaps are wider than self-consistent ones by 10% in TiO2, 32% in CeO2, and within 5% of them in our other compounds that had both."], "members": [{"member": "HfO2", "note": "It keeps its phase only while its symmetry is held. Its cut leaves two unlike faces.", "r²SCAN+rVV10": 7.69, "one-shot HSE06": 8.39}, {"member": "ZrO2", "note": "It keeps its phase only while its symmetry is held. Its cut leaves two unlike faces.", "r²SCAN+rVV10": 7.6, "one-shot HSE06": 8.33}], "agreement": {"margin": 0.05, "one-shot HSE06 against r²SCAN+rVV10": {"on_each_member's_sign": {"agree": 2, "disagree": 0}, "on_each_pair's_order": {"agree": 1, "disagree": 0}, "mean_difference": 0.715, "mean_absolute_difference_as_percent_of_the_mean_size": 9.4, "mean_absolute_difference_in_changes_between_members_as_percent_of_their_mean_size": 33.3}}}, {"quantity": "the mean surface stress, in N/m", "methods_and_checks": ["Single points, in VASP unless another code is named, on r²SCAN+rVV10 structures that the learned potential PET-MAD searched, at 0 K with static nuclei. One-shot HSE06 is HSE06's energy and levels on r²SCAN+rVV10's orbitals, without self-consistency. It hasn't been checked against measurements. A search with twice the effort, from another seed, found a lower form, by over 0.02 J/m², in 0 of 40 bare films that keep their phase. The largest gain was 0.00 J/m², or 0% of their mean surface energy. The records give the forms so found, but a film with no such start may have missed as much."], "members": [{"member": "HfO2", "note": "It keeps its phase only while its symmetry is held. Its cut leaves two unlike faces.", "r²SCAN+rVV10": 5.87}, {"member": "ZrO2", "note": "It keeps its phase only while its symmetry is held. Its cut leaves two unlike faces.", "r²SCAN+rVV10": 5.33}]}]}